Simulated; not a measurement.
{"formula": "Hf3NiCu2", "space_group": "Cmmm", "property": "relaxed structure and formation energy", "method": {"name": "r²SCAN", "program": "dft", "known_error": "On alloys and other crystals with few anions or none in our tests, it missed measured formation enthalpies by 0.05 eV per atom and volumes by 1.5% on average. Its competing phases and elements may have used any of our builds. Put on one zero, their energies agreed within 0.13 meV per atom in nine of ten, but about one magnetic run in fifty ended in another state."}, "notes": ["A learned potential took the relaxation's first steps, and DFT finished it. No distortion of lower symmetry was looked for, except any that an order of spins or orbitals brings, so the crystal may be unstable against one.", "The values with spin–orbit coupling rest on a further run, with no atom moved and the spins started along c. All the others leave it out.", "The hull is built from a list of measured and predicted phases of these elements, in the same method. Most of those were relaxed by a learned potential and then loosely by DFT, which in a few left the potential's cell as it was.", "In our tests the cohesive energies of 22 transition metals missed by 0.4 eV per atom on average, and a compound carries its elements' errors in proportion.", "The states at the Fermi level are averaged over about 0.1 eV.", "A label such as Hf1 counts that element's sites, in the structure's order.", "The formation energy is relative to hcp Hf, ferromagnetic fcc Ni and fcc Cu.", "Our list of phases has no other structure of this formula, so none was compared."], "caution": "Some of these results are doubtful; see the notes after them.", "structure": {"cell": {"a": 4.544, "b": 13.638, "c": 3.17}, "sites": [["Hf", "2a", 0, 0, 0], ["Hf", "4i", 0, 0.3387, 0], ["Ni", "2c", 0.5, 0, 0.5], ["Cu", "4j", 0, 0.1756, 0.5]], "relaxed_in": "r²SCAN", "before_relaxation": {"source": "a calculated one from the Alexandria database", "space_group": "Cmmm", "cell": {"a": 4.585, "b": 13.737, "c": 3.169}, "sites": [["Hf", "2a", 0, 0, 0], ["Hf", "4i", 0, 0.3389, 0], ["Ni", "2c", 0.5, 0, 0.5], ["Cu", "4j", 0, 0.1753, 0.5]]}}, "values": {"formation_energy_eV_per_atom": -0.187, "energy_above_hull_meV_per_atom": 98, "cohesive_energy_eV_per_atom": 5.44, "band_gap_eV": 0.0, "states_at_fermi_level_per_eV_per_atom": 1.01, "unenhanced_sommerfeld_coefficient_mJ_per_K2_per_mol_of_atoms": 2.38, "density_g_per_cm3": 12.19, "volume_Å3_per_atom": 16.37, "magnetic_order": "ferromagnetic", "kind_of_order_is_decided_in_this_method": false, "net_moment_μB_per_formula_unit": 0.72, "formation_energy_with_spin_orbit_eV_per_atom": -0.191, "band_gap_with_spin_orbit_eV": 0.0, "states_at_fermi_level_with_spin_orbit_per_eV_per_atom": 1.03, "dimensions_of_bonding": 3, "is_polar": false, "nearest_neighbours_Å": {"Hf–Ni": 2.71, "Hf–Cu": 2.73}, "neighbours": {"Hf1": "4 Ni at 2.77 Å, 4 Cu at 2.87 Å and 6 Hf (4 at 3.16 and 2 at 3.17 Å)", "Hf2": "2 Ni at 2.71 Å, 6 Cu (2 at 2.73 and 4 at 2.78 Å) and 6 Hf (2 at 3.16, 2 at 3.17 and 2 at 3.32 Å)", "Ni": "8 Hf (4 at 2.71 and 4 at 2.77 Å) and 2 Ni at 3.17 Å", "Cu": "8 Hf (2 at 2.73, 4 at 2.78 and 2 at 2.87 Å) and 4 Cu (2 at 3.05 and 2 at 3.17 Å)"}, "shortest_distances_of_other_pairs_Å": {"Ni–Cu": 3.3}, "lowest_mixture_of_other_formulas": [{"formula": "Hf7Cu10", "space_group": "Cmce", "share_of_atoms": 0.436, "formation_energy_eV_per_atom": -0.19, "structure_is_from": "the Materials Project"}, {"formula": "HfNi", "space_group": "Cmcm", "share_of_atoms": 0.333, "formation_energy_eV_per_atom": -0.5, "structure_is_from": "the Materials Project"}, {"formula": "Hf2Cu", "space_group": "I4/mmm", "share_of_atoms": 0.231, "formation_energy_eV_per_atom": -0.153, "structure_is_from": "the Materials Project"}], "energy_above_that_mixture_meV_per_atom": 98}, "notes_on_the_results": {"notes": ["The magnetic order is undecided, since the lowest states are too close to rank with confidence. DFT often gives a metal weak moments that the real one lacks, so this one's may not be real."]}, "run_times": {"relaxation_and_ground_state": ["The learned potential PET-OMat, first guess at the structure, which DFT may not use (6 atoms): 9 s on 4 vCPUs (AMD EPYC).", "r²SCAN single point, 12 runs: from 13 s (6 atoms, 320 k-points, light settings) to 99 s (6 atoms, 480 k-points, spin-polarised, light settings) on 4 vCPUs (Intel Xeon), summing to 9.3 min.", "r²SCAN single point, 3 runs (spin-polarised, light settings): from 19 s (12 atoms, 192 k-points) to 66 s (24 atoms, 120 k-points) on 16 vCPUs (AMD EPYC), summing to 1.7 min.", "r²SCAN relaxation, 3 runs (6 atoms): from 12 s (384 k-points, spin-polarised, 4 steps) to 31 s (864 k-points, spin-polarised, 5 steps) on 16 vCPUs (AMD EPYC), summing to 57 s.", "r²SCAN single point with band energies (6 atoms, 864 k-points, bands at 359 k-points, spin-polarised): 23 s on 16 vCPUs (AMD EPYC).", "r²SCAN single point with density of states (6 atoms, 243 k-points, 1,944-point k-mesh for the density of states, spin-polarised): 12 s on 16 vCPUs (AMD EPYC).", "r²SCAN+SOC single point with density of states (6 atoms, 243 k-points, 1,944-point k-mesh for the density of states): 45 s on 16 vCPUs (AMD EPYC).", "Together these used 1.7 vCPU-hours."]}}